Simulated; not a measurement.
{"formula": "Cu6SnO8", "space_group": "Fm-3m", "property": "band gap and magnetic moments under pressure", "method": {"name": "r²SCAN, from cells of slightly less and more volume with the shape and atoms relaxed, at 0 K", "program": "dft", "known_error": "In our tests of r²SCAN on nine mostly stiff crystals without moments, the gap's dE/d ln V was on average 1.0 eV from the measured one and its dE/dP 7 meV per GPa, though a soft crystal's error per GPa can be many times that, and those tests say nothing of a magnet's slopes."}, "notes": ["The slopes leave out spin–orbit coupling, which can change them.", "The remaining notes are on the crystal's structure and ground state.", "r²SCAN can choose the wrong magnetic order, or give one to a crystal that really has none."], "caution": "Some of these results are doubtful; see the notes after them.", "structure": {"cell": {"a": 9.144}, "sites": [["Cu", "24d", 0, 0.25, 0.25], ["Sn", "4a", 0, 0, 0], ["O", "32f", 0.1394, 0.1394, 0.1394]], "relaxed_in": "r²SCAN", "starting_structure": "a calculated one from the Materials Project"}, "values": {"gap_slope_with_pressure_meV_per_GPa": 2.5, "gap_slope_with_log_volume_eV": -0.38, "least_direct_gap_slope_with_log_volume_eV": -0.38, "log_moment_slope_with_log_volume": 0.4, "hydrostatic_bulk_modulus_GPa": 151}, "ground_state": {"method": "r²SCAN", "program": "dft", "energy_above_hull_meV_per_atom": 51, "band_gap_eV": 0.52, "band_gap_with_spin_orbit_eV": 0.48, "magnetic_order": "antiferromagnetic"}, "notes_on_the_results": {"notes": ["With 2% less and more volume (steps of 0.02 in ln V), and the shape and atoms relaxed, in the same magnetic order, the pressure changes by +3.14 and −2.88 GPa, which is a bulk modulus of 151 GPa.", "The r²SCAN gap changes by +8 meV when squeezed and by −7 meV when stretched, so dE/d ln V is −0.38 eV and dE/dP is 2.5 meV per GPa.", "The gap stays direct, so the least direct gap has nearly the same slope.", "The integral of the spin density's size, which is 0.31 μB per atom, changes by −0.83% when squeezed and by +0.77% when stretched, so d ln m/d ln V is 0.40.", "A slope of under 1 eV in the volume is within the method's error, so even its sign is unsure.", "The remaining notes are on the crystal's structure and ground state.", "The crystal's relaxation began in space group R-3m with 15 atoms in the primitive cell, and ended within 0.03 Å of the higher symmetry of space group Fm-3m.", "In its magnetic order, a distortion shifts atoms by up to 0.08 Å, which is averaged out in the structure that is given.", "Without a U, the gap in r²SCAN of a compound with moments on an open d shell can be several times too narrow."]}, "run_times": {"this_property": ["r²SCAN relaxation in a fixed cell, 5 runs (30 atoms, 96 k-points, spin-polarised): from 29 s (1 step) to 59 s (4 steps) on 16 vCPUs (AMD EPYC), summing to 3.5 min.", "r²SCAN single point with band energies, 3 runs (30 atoms, 96 k-points, bands at 16 k-points, spin-polarised): 18 to 33 s each on 16 vCPUs (AMD EPYC), summing to 81 s.", "Together these used 78 vCPU-minutes."]}}